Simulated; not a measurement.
{"formula": "Ca3AsN", "space_group": "Pm-3m", "property": "electric field gradients and quadrupole couplings", "method": {"name": "r²SCAN", "program": "dft", "known_error": "In our tests on 74 crystals, 83 quadrupole couplings of various elements lay typically 10% from the measured ones, and within 25% four times in five, though small ones can be far off."}, "notes": ["The gradients are for atoms at rest. Vzz is the tensor's principal value of largest size. A coupling is the size of eQVzz/h, for the isotope's tabulated quadrupole moment Q (Stone, IAEA, INDC(NDS)-0833, 2021).", "The remaining notes are on the crystal's structure and ground state.", "A real form can lie above another if it is made at high pressure or temperature. DFT can also misrank two forms, as r²SCAN puts rutile above anatase, and hcp Co above bcc."], "structure": {"cell": {"a": 4.738}, "sites": [["Ca", "3c", 0, 0.5, 0.5], ["As", "1a", 0, 0, 0], ["N", "1b", 0.5, 0.5, 0.5]], "relaxed_in": "r²SCAN", "starting_structure": "a calculated one from the Materials Project"}, "values": {"sites": {"Ca": {"Vzz_1e21_V_per_m2": -10.7, "asymmetry": 0.0, "Vzz_axis": "along ⟨100⟩ (towards a neighbouring N)", "isotope": "43Ca", "quadrupole_coupling_size_MHz": 10.6, "highest_NQR_line_MHz": 2.27}, "As": {"Vzz_1e21_V_per_m2": 0.0}, "N": {"Vzz_1e21_V_per_m2": 0.0}}}, "ground_state": {"method": "r²SCAN", "program": "dft", "energy_above_hull_meV_per_atom": 6, "magnetic_order": "none"}, "notes_on_the_results": {"notes": ["Among the atoms of Ca, Vzz lies along 3 different directions.", "The remaining notes are on the crystal's structure and ground state.", "The crystal lies 6 meV per atom above another structure of this formula, a measured one (COD 1005009) in space group Pnma.", "At its size, the gap in r²SCAN is typically 20 to 40% too narrow, by our tests, and can be under half the real one."]}, "run_times": {"this_property": ["r²SCAN single point with electric field gradients (5 atoms, 500 k-points): 3 s on 4 vCPUs (AMD EPYC)."]}}